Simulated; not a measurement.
{"formula": "Rb3MnH8", "space_group": "P6_3mc", "property": "band gap", "method": {"name": "HSE06, without phonons or spin–orbit coupling", "program": "dft", "known_error": "In our tests on 44 magnetic insulators of 3d metals, HSE06 missed the measured gap, mostly an edge of absorption, by 0.7 eV on average, and was usually too wide."}, "notes": ["The least direct gap is taken within one spin.", "Excitations within a partly filled d shell can absorb light far below this gap.", "The remaining notes are on the crystal's structure and ground state.", "r²SCAN can choose the wrong magnetic order, or give one to a crystal that really has none."], "values": {"band_gap_eV": 3.49, "gap_type": "between opposite spins", "valence_top_at": "Γ", "conduction_bottom_at": "A", "least_direct_gap_eV": 3.52, "least_direct_gap_at": "Γ"}, "structure": {"cell": {"a": 8.127, "c": 6.593}, "sites": [["Rb", "6c", 0.1681, 0.8319, 0], ["Mn", "2b", "1/3", "2/3", 0.4916], ["H", "2a", 0, 0, 0.2498], ["H", "2b", "1/3", "2/3", 0.7284], ["H", "6c", 0.2239, 0.7761, 0.5545], ["H", "6c", 0.4185, 0.5815, 0.3308]], "relaxed_in": "r²SCAN", "starting_structure": "a calculated one from the Alexandria database"}, "ground_state": {"method": "r²SCAN", "program": "dft", "energy_above_hull_meV_per_atom": 35, "band_gap_eV": 2.2, "magnetic_order": "ferromagnetic"}, "notes_on_the_results": {"notes": ["The valence top is in the majority spin, and the conduction bottom in the other."]}, "run_times": {"this_property": ["HSE06 single point with band energies (24 atoms, 36 k-points, bands at 3 k-points, spin-polarised): 73 s on 16 vCPUs (Intel Xeon)."]}}